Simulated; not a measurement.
{"formula": "C26H24N6O4", "space_group": "P-1", "property": "band gap", "method": {"name": "HSE06, without phonons or spin–orbit coupling, but for the values that name the coupling", "program": "dft", "known_error": ""}, "notes": ["Coordinates of k are in the reciprocal axes of the conventional cell."], "values": {"band_gap_eV": 3.02, "gap_type": "direct", "valence_top_at": "zone-boundary point k = (0, 0, 0.5)", "conduction_bottom_at": "zone-boundary point k = (0, 0, 0.5)", "least_direct_gap_eV": 3.02, "band_gap_with_spin_orbit_eV": 3.02}, "structure": {"cell": {"a": 6.292, "b": 6.92, "c": 13.872, "alpha": 86.97, "beta": 99.3, "gamma": 113.12}, "sites": [["C", "2i", 0.1065, 0.309, 0.2943], ["C", "2i", 0.0761, 0.7354, 0.9034], ["C", "2i", 0.1384, 0.249, 0.1288], ["C", "2i", 0.1151, 0.6014, 0.5024], ["C", "2i", 0.1083, 0.6754, 0.7382], ["C", "2i", 0.2292, 0.2719, 0.2277], ["C", "2i", 0.1992, 0.6961, 0.8364], ["C", "2i", 0.2824, 0.2299, 0.7319], ["C", "2i", 0.3029, 0.8245, 0.1987], ["C", "2i", 0.3655, 0.2455, 0.8313], ["C", "2i", 0.3872, 0.8431, 0.2975], ["C", "2i", 0.4075, 0.1863, 0.6684], ["C", "2i", 0.4257, 0.779, 0.1337], ["H", "2i", 0.1793, 0.3294, 0.3712], ["H", "2i", 0.1227, 0.2519, 0.7035], ["H", "2i", 0.143, 0.8454, 0.1703], ["H", "2i", 0.2303, 0.219, 0.0753], ["H", "2i", 0.1913, 0.2246, 0.5462], ["H", "2i", 0.2046, 0.6461, 0.6865], ["H", "2i", 0.2586, 0.014, 0.5387], ["H", "2i", 0.2721, 0.2793, 0.8831], ["H", "2i", 0.2941, 0.8783, 0.349], ["H", "2i", 0.3961, 0.2612, 0.2532], ["H", "2i", 0.3643, 0.683, 0.8632], ["H", "2i", 0.4629, 0.2596, 0.5259], ["O", "2i", 0.0902, 0.7727, 0.4849], ["O", "2i", 0.3041, 0.5782, 0.5233], ["N", "2i", 0.1536, 0.7603, 0.0047], ["N", "2i", 0.3251, 0.1696, 0.5641], ["N", "2i", 0.3516, 0.7548, 0.0321]], "relaxed_in": "r²SCAN+rVV10", "starting_structure": "a measured one from the Crystallography Open Database"}, "ground_state": {"method": "r²SCAN+rVV10", "program": "dft", "energy_above_hull_meV_per_atom": 229, "band_gap_eV": 2.07, "magnetic_order": "none"}, "notes_on_the_results": {"notes": ["The conduction bands are as low at Γ, to within 0.01 eV.", "Spin–orbit coupling doesn't change the gap in r²SCAN on this structure, and so is taken not to change HSE06's.", "The remaining notes are on the crystal's structure and ground state.", "Its volume ends 6% smaller than in the measured structure from which it began. The calculation leaves out thermal and zero-point expansion."]}, "run_times": {"this_property": ["HSE06 single point with band energies (60 atoms, 24 k-points, bands at 4 k-points): 83 s on 32 vCPUs (Intel Xeon).", "r²SCAN single point, 2 runs (60 atoms): 6 s (24 k-points) and 24 s (90 k-points) on 16 vCPUs.", "r²SCAN single point with band energies, 2 runs (60 atoms, 24 k-points): 21 s (bands at 45 k-points) and 30 s (bands at 91 k-points) on 16 vCPUs (Intel Xeon).", "r²SCAN+SOC single point with band energies (60 atoms, 24 k-points, with a search for the band edges over many further k-points): 25 s on 16 vCPUs (AMD EPYC).", "Together these used 73 vCPU-minutes.", "Of these, the runs added for a study of the band edges with spin–orbit coupling (methods run: r²SCAN, r²SCAN+SOC) used 28 vCPU-minutes.", "A calculation may also rest on runs that weren't added for it."]}}